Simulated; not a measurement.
{"formula": "NiV9O15", "space_group": "P-1", "property": "Bader charges", "method": {"name": "r²SCAN+U (U = 2.4 eV on Ni and 1 eV on V), with Bader's analysis of the density", "program": "our DFT code", "known_error": "In our tests on over 100 crystals, our DFT code's and VASP's mean charges of an element differed by 0.01 e in the median, and by about 0.3 e at most, in perchlorates, where our DFT code's match a calculation with all the electrons."}, "notes": ["Sites are numbered by element in the order of the structure's list, and are given only where an element's atoms differ by 0.05 e or more.", "A Bader charge is not an oxidation state: in a salt it's usually smaller, and in an alloy it also counts how the atoms share the space.", "Our own script averages the atoms' charges, and gives any maximum of the density on a bond between two like atoms of a non-metal or metalloid to those atoms.", "Electrons between the atoms, as in an electride, count as an atom's unless the density has a maximum there.", "The remaining notes are on the crystal's structure and ground state.", "r²SCAN+U can choose the wrong magnetic order, or give one to a crystal that really has none."], "caution": "The crystal's structure or ground state is in some doubt; see the notes after the results.", "values": {"mean_charges_e": {"Ni": 1.31, "V": 1.97, "O": -1.27}, "charges_of_unlike_sites_e": {"V1": 1.97, "V2": 2.02, "V3": 1.96, "V4": 1.98, "V5": 1.97, "V6": 1.97, "V7": 1.96, "V8": 1.97, "V9": 1.97, "O1": -1.28, "O2": -1.27, "O3": -1.26, "O4": -1.26, "O5": -1.27, "O6": -1.24, "O7": -1.29, "O8": -1.26, "O9": -1.26, "O10": -1.29, "O11": -1.28, "O12": -1.29, "O13": -1.26, "O14": -1.28, "O15": -1.29}, "mean_basin_volumes_Å3": {"Ni": 8.7, "V": 7.8, "O": 11.5}}, "structure": {"cell": {"a": 7.411, "b": 8.69, "c": 8.937, "alpha": 80.84, "beta": 71.94, "gamma": 66.97}, "sites": [["Ni", "2i", 0.1673, 0.2418, 0.2193], ["V", "2i", 0.0334, 0.1595, 0.9787], ["V", "2i", 0.0636, 0.038, 0.6173], ["V", "2i", 0.1307, 0.3594, 0.5754], ["V", "2i", 0.2299, 0.5605, 0.1807], ["V", "2i", 0.2673, 0.4435, 0.8217], ["V", "2i", 0.3287, 0.7615, 0.7816], ["V", "2i", 0.37, 0.6408, 0.4215], ["V", "2i", 0.4313, 0.9611, 0.3773], ["V", "2i", 0.4765, 0.8387, 0.0157], ["O", "2i", 0.0729, 0.3411, 0.8195], ["O", "2i", 0.0839, 0.9889, 0.8366], ["O", "2i", 0.0951, 0.6773, 0.8431], ["O", "2i", 0.1091, 0.4216, 0.3621], ["O", "2i", 0.1108, 0.7273, 0.3643], ["O", "2i", 0.1272, 0.0578, 0.3774], ["O", "2i", 0.272, 0.7382, 0.0235], ["O", "2i", 0.292, 0.0732, 0.0309], ["O", "2i", 0.2948, 0.3866, 0.0335], ["O", "2i", 0.3098, 0.1201, 0.5608], ["O", "2i", 0.3102, 0.8169, 0.5639], ["O", "2i", 0.3282, 0.462, 0.5773], ["O", "2i", 0.4788, 0.1374, 0.2236], ["O", "2i", 0.4835, 0.4786, 0.2411], ["O", "2i", 0.4885, 0.7839, 0.24]], "relaxed_in": "r²SCAN+U (U = 2.4 eV on Ni and 1 eV on V)", "starting_structure": "a calculated one from the Materials Project"}, "ground_state": {"method": "r²SCAN+U", "program": "our DFT code", "energy_above_hull_meV_per_atom": 16, "magnetic_order": "ferrimagnetic", "kind_of_order_is_decided_in_this_method": false}, "notes_on_the_results": {"notes": ["The remaining notes are on the crystal's structure and ground state.", "The lowest calculated mixture of competing phases rests on the fitted energy of Ni, with which that metal's compounds are usually off by 0.1 eV for each of its atoms, and seldom by over 0.3. Alloys and other metal-rich compounds of Ni are left out in r²SCAN+U, and one of them might lower the mixture.", "The magnetic order is undecided, since the lowest states are too close to rank with confidence.", "The crystal comes out as a metal with its U, which suits insulators: a U favours moments, and an order of charges or orbitals that would open a gap can be missed."]}, "run_times": {"this_property": ["Our DFT code, r²SCAN+U single point with Bader charges (50 atoms, 240 k-points, spin-polarised): 7.2 min on 32 vCPUs (AMD EPYC)."]}}